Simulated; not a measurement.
{"formula": "Y2CoMnO6", "space_group": "P2_1/c", "property": "surface energy and band edges", "of": {"face": "(0 1 0)", "termination": "O, with O at 0.13 Å and Y at 0.77 Å beneath it as cut"}, "method": {"name": "r²SCAN+U (U = 2.3 eV on Co and 1.7 eV on Mn) on a slab", "program": "dft"}, "notes": ["The cut breaks 15.2 Y–O (2.28 to 2.48 Å), 5.1 Co–O (2.09 Å) and 5.1 Mn–O (1.93 Å) bonds per nm², for the two new faces together.", "In the slab, the orbitals that have a U started from the crystal's own filling. The free atoms were slightly shaken. The outer ions' other fillings weren't searched, and one may lie lower.", "The slab is bare and stoichiometric. A learned potential (PET-OMat) chose its cut and starting positions, from which r²SCAN+U relaxed it.", "The remaining notes are on the crystal's structure and ground state.", "In our tests on oxides, the gap in r²SCAN with a U missed measured ones by 0.5 eV on average, and was about as often too wide as too narrow.", "r²SCAN+U can choose the wrong magnetic order, or give one to a crystal that really has none."], "caution": "Some of these results are doubtful; see the notes after them.", "values": {"surface_energy_J_per_m2": null, "ionisation_energy_eV": null, "electron_affinity_eV": null}, "structure": {"cell": {"a": 5.243, "b": 5.578, "c": 9.137, "beta": 124.7}, "sites": [["Y", "4e", 0.2294, 0.0718, 0.749], ["Co", "2a", 0, 0, 0], ["Mn", "2d", 0.5, 0, 0.5], ["O", "4e", 0.1517, 0.186, 0.4481], ["O", "4e", 0.2616, 0.7095, 0.4417], ["O", "4e", 0.3679, 0.0377, 0.2592]], "relaxed_in": "r²SCAN+U (U = 2.3 eV on Co and 1.7 eV on Mn)", "starting_structure": "a calculated one from the Materials Project", "slab": {"atoms": 40, "thickness_A": 11.2, "surface_cell": {"a": 5.24, "b": 7.51, "gamma": 90.3}}}, "ground_state": {"method": "r²SCAN+U", "program": "dft", "energy_above_hull_meV_per_atom": 0, "magnetic_order": "ferromagnetic"}, "notes_on_the_results": {"notes": ["The slab, or the cell that it's set against, may not have kept the crystal's state of spins and orbitals. So its figures are unreliable, and none is given as a value."], "on_the_method": {"known_error": "None applies, since it gives no value."}}, "run_times": {"this_property": ["The learned potential PET-OMat, first guess at the structure, which DFT may not use (20 atoms): 6 s on 4 vCPUs (Intel Xeon).", "The learned potential PET-OMat, screening and relaxations of candidate slabs, 4 runs: from 1.7 min (at most 96 atoms, 1 face) to 4.8 min (at most 96 atoms, 14 faces) on 16 vCPUs (AMD EPYC), summing to 12 min.", "r²SCAN+U relaxation in a fixed cell, 8 runs (spin-polarised): from 20 s (20 atoms, 60 k-points, 5 steps) to 7.3 min (80 atoms, 6 k-points, cell with vacuum, 6 steps) on 16 vCPUs, summing to 18 min.", "r²SCAN+U single point, 3 runs (20 atoms, spin-polarised): from 18 s (54 k-points) to 47 s (60 k-points) on 4 vCPUs, summing to 87 s.", "r²SCAN+U single point, 7 runs (spin-polarised): from 21 s (40 atoms, 12 k-points, cell with vacuum) to 75 s (80 atoms, 12 k-points, cell with vacuum) on 16 vCPUs, summing to 5.5 min.", "r²SCAN+U single point with band energies (60 atoms, 12 k-points, bands at 29 k-points, spin-polarised, cell with vacuum): 90 s on 16 vCPUs (AMD EPYC).", "r²SCAN+U single point with band energies (20 atoms, 36 k-points, bands at 1 k-point, spin-polarised): 32 s on 4 vCPUs (Intel Xeon).", "HSE06 single point with band energies (20 atoms, 36 k-points, bands at 5 k-points, spin-polarised): 65 s on 16 vCPUs (Intel Xeon).", "HSE06 single point (40 atoms, 6 k-points, spin-polarised, cell with vacuum): 1.9 h on 16 vCPUs (Intel Xeon).", "Together these used 41 vCPU-hours.", "These runs were for 4 cuts of its faces together."]}}